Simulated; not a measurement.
{"formula": "NbPt6Ag", "space_group": "P4/mmm", "property": "electric field gradients and quadrupole couplings", "method": {"name": "r²SCAN", "program": "dft", "known_error": "These runs use's own PAW data, which differ from the ground state's."}, "notes": ["The gradients are for atoms at rest. Vzz is the tensor's principal value of largest size. A coupling is the size of eQVzz/h, for the isotope's tabulated quadrupole moment Q (Stone, IAEA, INDC(NDS)-0833, 2021). A site's number counts its element's sites in the structure's order.", "Spin–orbit coupling is left out, which can move the gradients at and beside Pt. In our tests it moved some heavy elements' by next to nothing, and Bi's in Bi₂Se₃ by over half."], "caution": "Some of these results are doubtful; see the notes after them.", "structure": {"cell": {"a": 3.985, "c": 7.868}, "sites": [["Nb", "1a", 0, 0, 0], ["Pt", "1c", 0.5, 0.5, 0], ["Pt", "1d", 0.5, 0.5, 0.5], ["Pt", "4i", 0, 0.5, 0.2419], ["Ag", "1b", 0, 0, 0.5]], "relaxed_in": "r²SCAN", "starting_structure": "a calculated one from the Alexandria database"}, "values": {"sites": {"Nb": {"Vzz_1e21_V_per_m2": -1.14, "asymmetry": 0.0, "isotope": "93Nb", "quadrupole_coupling_size_MHz": 8.79, "highest_NQR_line_MHz": 1.46}, "Pt1": {"Vzz_1e21_V_per_m2": -8.48, "asymmetry": 0.0, "Vzz_axis": "along c"}, "Pt2": {"Vzz_1e21_V_per_m2": 2.68, "asymmetry": 0.0, "Vzz_axis": "along c"}, "Pt3": {"Vzz_1e21_V_per_m2": -5.28, "asymmetry": 0.66, "Vzz_axis": "at right angles to c"}, "Ag": {"Vzz_1e21_V_per_m2": 3.13, "asymmetry": 0.0}}}, "ground_state": {"method": "r²SCAN", "program": "dft", "energy_above_hull_meV_per_atom": 0, "magnetic_order": "none"}, "notes_on_the_results": {"notes": ["By Löwdin's projections in the DFT code, Pt1's d orbitals hold 8.91 electrons, and dxy + dx²−y² − (dxz + dyz)/2 − dz² is −0.03, with z along the axis of Vzz; Pt2's d orbitals hold 9.07 electrons, and dxy + dx²−y² − (dxz + dyz)/2 − dz² is +0.11, with z along the axis of Vzz; Pt3's d orbitals hold 8.96 electrons, and dxy + dx²−y² − (dxz + dyz)/2 − dz² is +0.03, with z along the axis of Vzz. These counts move charge from anions to cations, so they compare only between sites with like neighbours, and to about 0.03 electron. A positive imbalance makes Vzz more positive, but uneven p orbitals, which aren't counted, often outweigh it.", "The gradient at Pt1, Pt2 and Pt3 is what is left of large parts that cancel.", "At Nb and Ag, a coarser mesh of k-points may change the gradient by up to a quarter, or by 0.04 × 10²¹ V/m² where it is small.", "We haven't compared a gradient at Pt1, Pt2 and Pt3 with measurement, so the known error doesn't cover it."]}, "run_times": {"this_property": ["r²SCAN single point with electric field gradients (8 atoms, 3,150 k-points): 63 s on 4 vCPUs (Intel Xeon).", "r²SCAN single point with electric field gradients on a coarser k-mesh as a check (8 atoms, 1,536 k-points): 34 s on 4 vCPUs (Intel Xeon).", "r²SCAN single point (8 atoms, 810 k-points): 23 s on 4 vCPUs (AMD EPYC).", "Together these used 8.0 vCPU-minutes."]}}